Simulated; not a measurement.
{"formula": "Rb2Pm2NpS6", "space_group": "C2/m", "property": "orbital make-up of the electronic states", "method": {"name": "r²SCAN+rVV10, with Löwdin's projections of the states", "program": "Our DFT code (and our DFT code for the ground state's spin–orbit coupling)", "known_error": "In our tests on 61 crystals, our DFT code and VASP agreed within 0.05 eV on a centre and 1 point on a share nine times in ten, but another choice of orbitals often changes a share by 10 to 60% of itself, and typically moves a centre by 0.1 eV, or by 0.3 for an early metal's d and 0.7 for a metal's p."}, "notes": ["Our DFT code projects the states on free atoms' orbitals, made orthogonal by Löwdin's method, and our own script averages over energy, so counts and shares are approximate.", "A shell's centre is the mean energy of the middle 80% of its filled states, over all its element's atoms, and its marks are the means around their 10% and 90% points. Its count includes its share of the bonds, so a formally empty shell has one too.", "Energies are from the valence-band top, and states are counted down to −12 eV, or −17 for Rb 4p, Pm 5d, Np 6d and S 3p. A shell may have gaps between its marks, so its centre is a mean and needn't be a level. Weight in a distant band can pull a mark far out, and the centre too.", "In reality the 5f states of Np are much changed by spin–orbit coupling and by correlation, which are left out, so their figures are only a rough guide.", "The shares of the highest filled and the lowest empty state are means over any states that are degenerate with them. Those within 0.3 eV can differ, since a flatter band nearby can outweigh that state.", "The rest of the states lies in shells that aren't named, such as most elements' outer s, or in no orbital, as between the atoms. Most metals' empty p shells aren't projected on, so their neighbours' counts and shares take in part of that weight.", "The d shells of Pm and Np are wide enough to take in part of the neighbours' states, so their weight in the filled states can be too high.", "These states are calculated without spin–orbit coupling, which would split Rb 4p.", "The remaining notes are on the crystal's structure and ground state.", "Pm is calculated as trivalent, with its 4f electrons held in the core, so their moment and levels are left out. Its PAW file is pslibrary's, regenerated with an added f projector that was set by agreement with VASP.", "A partly filled 5f shell has several states in r²SCAN, and a calculation can end in one that is up to 0.1 eV per atom above the lowest, with another gap and another ranking of the magnetic orders.", "The ground state's moments on neptunium are the spins alone, without the orbital moments that spin–orbit coupling brings. The real moments on neptunium, and their order, may be quite different, or they may vanish.", "r²SCAN puts the filled 5f levels of neptunium too high and the empty ones too low, so the real gap may be much wider than r²SCAN's.", "With spin–orbit coupling a gap in r²SCAN+rVV10 is usually too narrow, so it needn't be nearer the real one than the gap without.", "r²SCAN+rVV10 can choose the wrong magnetic order, or give one to a crystal that really has none."], "caution": "The crystal's structure or ground state is in some doubt; see the notes after the results.", "structure": {"cell": {"a": 7.104, "b": 12.245, "c": 8.098, "beta": 107.29}, "sites": [["Rb", "4g", 0, 0.17, 0], ["Pm", "4h", 0, 0.334, 0.5], ["Np", "2c", 0, 0, 0.5], ["S", "4i", 0.2539, 0, 0.3088], ["S", "8j", 0.2249, 0.1615, 0.6913]], "relaxed_in": "r²SCAN+rVV10", "starting_structure": "a calculated one from the Alexandria database"}, "values": {"filled_shells": {"Rb 4p": {"electrons_per_atom": 6.0, "centre_eV": -10.36, "lower_mark_eV": -10.8, "upper_mark_eV": -10.2}, "Pm 5d": {"electrons_per_atom": 1.8, "centre_eV": null, "lower_mark_eV": null, "upper_mark_eV": -1.4}, "Np 6d": {"electrons_per_atom": 2.3, "centre_eV": null, "lower_mark_eV": null, "upper_mark_eV": -1.7}, "Np 5f": {"electrons_per_atom": 3.9, "centre_eV": -0.56, "lower_mark_eV": -1.7, "upper_mark_eV": -0.1}, "S 3p": {"electrons_per_atom": 4.8, "centre_eV": -1.79, "lower_mark_eV": -2.8, "upper_mark_eV": -0.9}}, "shares_within_0.3_eV_of_the_valence_band_top_percent": {"Np 5f": 75, "S 3p": 22, "Pm 5d": 2, "the rest": 1}, "shares_within_0.3_eV_of_the_conduction_band_bottom_percent": {"Np 5f": 77, "S 3p": 11, "Pm 5d": 9, "the rest": 3}, "shares_of_the_highest_filled_state_percent": {"Np 5f": 68, "S 3p": 30, "Pm 5d": 1, "the rest": 1}, "shares_of_the_lowest_empty_state_percent": {"Np 5f": 77, "Pm 5d": 14, "S 3p": 6, "the rest": 3}}, "ground_state": {"method": "r²SCAN+rVV10", "program": "Our DFT code, and our DFT code for spin–orbit coupling", "energy_above_hull_meV_per_atom": 15, "magnetic_order_without_4f_moments": "antiferromagnetic", "kind_of_order_is_decided_in_this_method": false}, "notes_on_the_results": {"notes": ["Part of Pm 5d lies far down, among the s bands, which pull its lower mark down to −11.0 eV, and can pull its centre too, which comes out at −2.98 eV, so neither is given as a value.", "Part of Np 6d lies far down, among the s bands, which pull its lower mark down to −11.7 eV, and can pull its centre too, which comes out at −3.85 eV, so neither is given as a value.", "The highest energy at which Rb 4p holds most of the states is −10.03 eV, and the next band begins 6.60 eV above that.", "The remaining notes are on the crystal's structure and ground state.", "The earlier builds can't add it with PAW files that hold 4f electrons in the core. The runs started from the ground state's moments, but not from its filling of the f orbitals, and may have ended in another. The two runs' gaps are 1.39 eV with the coupling and 1.55 eV without it, and the gap that is given adds that change to the ground state's own. The run with the coupling was started afresh, and also from the state without it. The starts ended within 0.1 meV per atom of each other, and the first is given.", "Its orders lie further apart than couplings of spins could put them, mostly by their fillings of the 5f orbitals, so the order is in doubt."]}, "run_times": {"this_property": ["Our DFT code, r²SCAN+rVV10 single point with density of states (22 atoms, 48 k-points, 280-point k-mesh for the density of states, spin-polarised): 4.0 min on 16 vCPUs (Intel Xeon)."]}}